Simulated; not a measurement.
{"formula": "K3ErSi3O8(OH)2", "space_group": "Pnma", "property": "point defect", "of": {"defect": "K on Er's site"}, "method": {"name": "r²SCAN supercell at one k-point, searched from several starting structures in PBEsol, corrected for its size, and set against HSE06's band edges", "program": "VASP 6.6.1, with our DFT code for the band edges and the permittivity, and pydefect 0.10.1 for the correction", "known_error": "This sort of defect wasn't checked systematically, but donors' levels deeper than 0.1 eV were 0.4 eV from measured ones on average, and anion vacancies' 0.6 eV, and localised holes were up to 0.8 eV too deep; formation energies were 0.5 eV off for Schottky and Frenkel pairs, nearly all in halides, and a like calculation of neutral oxygen vacancies was 0.8 eV off."}, "notes": ["Charges from +2 to −2 were calculated, in a supercell of 152 atoms whose images lie 11.7 Å apart. There, at one mean-value k-point, away from Γ, VASP relaxed 20 defect structures with PBEsol, and then, with r²SCAN, the best at each charge that the defect held. A relaxation stops, often at its first step in the second functional, once it is predicted to gain under 4 meV more in the first or 8 meV in the second, and that gain is counted. One that runs out of steps may have up to 50 meV left. The size correction (after Kumagai and Oba) uses a static permittivity of 6.5 to 12.2 by axis.", "Aligned by the mean electrostatic potential, HSE06's valence-band top lies 0.81 eV below r²SCAN's, and its conduction-band bottom 0.24 eV above r²SCAN's, whose gap is 5.49 eV with the supercell's settings. The 4f electrons of Er are held in the core, so any band edge, level or trapping that they would bring is left out. Unless it is said below, a deep level stays put while those edges move, so its depth changes by that edge's shift.", "The remaining notes are on the crystal's structure and ground state.", "Er is calculated as trivalent, with its 4f electrons held in the core, so their moment and levels are left out. Its PAW file is pslibrary's, regenerated with an added f projector that was set by agreement with VASP.", "The gap in r²SCAN is usually too narrow, but the 4f levels that are left out, above all Pr's and Tb's, can really lie inside a wide gap, and make the real one narrower still."], "caution": "Some of these results are doubtful; see the notes after them.", "values": {"host_band_gap_eV": 6.53, "stable_charges": [0, -1, -2], "further_charges_may_be_stable": true, "transition_levels": [{"charges": "0/-1", "above_valence_band_eV": null, "below_conduction_band_eV": null}, {"charges": "-1/-2", "above_valence_band_eV": 2.92, "below_conduction_band_eV": 3.61, "kind": "hole localised at the defect"}], "formation_energy_with_fermi_level_at_valence_band_top_eV": {"0": null, "-1": 5.49, "-2": 8.41}, "formation_energy_with_fermi_level_in_mid_gap_eV": 1.88, "growth_for_these_energies": {"favours_the_defect": "most", "chemical_potentials_from_elements_at_0_K_eV": {"K": -2.5, "Er": -9.39}, "in_equilibrium_with": ["O₂ gas at 1000 K and 1 bar", "solid K₃ErSi₂O₇ from the Materials Project", "solid KHSiO₃ from the Materials Project"]}, "opposite_growth": {"chemical_potentials_from_elements_at_0_K_eV": {"K": -2.16, "Er": -6.97}, "in_equilibrium_with": ["H₂ gas at 1000 K and 1 bar", "solid Er₂Si₂O₇ from the Materials Project", "solid K₃ErSi₂O₇ from the Materials Project", "solid K₃ErSi₃O₉ from OQMD"], "adds_to_formation_energy_eV": 2.09}, "unpaired_electrons_outside_4f_shells": {"-1": 1, "-2": 0}, "capture_of_a_carrier": {"charge_before": -1, "captures": "electron", "zero_phonon_line_eV": 3.61, "relaxation_energy_eV": 1.4, "mean_phonon_energy_meV": 84, "huang_rhys_factor": null, "classical_barrier_to_nonradiative_capture_eV": 0.88, "emission_peak_if_radiative_eV": 2.21, "emission_width_at_300_K_eV": 0.84}}, "structure": {"cell": {"a": 13.141, "b": 13.466, "c": 5.846}, "sites": [["K", "4c", 0.1273, 0.25, 0.0815], ["K", "8d", 0.1379, 0.0151, 0.4135], ["Er", "4c", 0.4596, 0.25, 0.9135], ["H", "8d", 0.0713, 0.0619, 0.8859], ["Si", "4c", 0.2474, 0.25, 0.5853], ["Si", "8d", 0.0986, 0.6035, 0.9126], ["O", "4c", 0.1261, 0.25, 0.5756], ["O", "4c", 0.2962, 0.25, 0.8351], ["O", "8d", 0.0313, 0.6307, 0.1354], ["O", "8d", 0.0429, 0.6305, 0.6765], ["O", "8d", 0.1305, 0.0166, 0.9133], ["O", "8d", 0.2128, 0.6532, 0.9336]], "relaxed_in": "r²SCAN", "starting_structure": "a calculated one from the Materials Project"}, "ground_state": {"method": "r²SCAN", "program": "our DFT code", "energy_above_hull_meV_per_atom": 0, "magnetic_order_without_4f_moments": "none"}, "notes_on_the_results": {"notes": ["The level (0/−1) isn't given: a further hole may well be held like the one before it, but this method can't show how deeply. At the level (−1/−2) the hole is localised on a single O (one with 3 K and 1 Si neighbours). Its energy is taken from the orbital that it empties, in the distorted cell with that orbital filled, since r²SCAN would spread it out, and moves with the valence-band top from r²SCAN to HSE06. It isn't known whether the defect can turn positive.", "At a charge of −2, it has 6 O at 2.50 to 2.67 Å, where Er had 6 O at 2.19 to 2.29 Å. At a charge of −1 the defect has the localised hole. 73% of its orbital is on one O, with 13% on another O nearby. The first O's bond to Si, of 1.56 Å, lengthens by 0.08 Å, and its 3 bonds to K, of 2.50 to 2.82 Å, lengthen by between 0.06 and 0.33 Å.", "At a charge of −1 the defect can capture an electron from the conduction-band bottom, which frees 3.61 eV. The atoms then move, by 4.4 amu^½ Å in mass-weighted distance, and give 1.40 eV to phonons, so the emission peaks at 2.21 eV. Of that relaxation, 0.36 eV is the correction for the cell's size, mostly for the ions' polarisation beyond it. The motion and its forces are only those within the cell. By the forces that set off that motion, the phonons' mean energy is 84 meV, and so the Huang–Rhys factor is 17. That makes the band 0.81 eV wide at half its height in the cold, and 0.84 eV at 300 K. The two states' parabolas cross 0.88 eV up, which is the classical barrier to capture without light. Any error in HSE06's gap passes into these energies. Stiff modes rule the phonons' mean energy, and far softer ones the atoms' motion, so that Huang–Rhys factor can't be trusted. In our tests in GaN, this method's emission peaks were 0.15 to 0.9 eV too low.", "These further numbers aren't settled. States at a charge of +1 and 0 aren't counted, since this method can't put a further, loosely held hole on the same footing as the trapped first one. If they are counted, then by r²SCAN's own states, at +2, +1, 0, −1 and −2, without the trapped one, (+1/0) lies 1.28 eV above the valence-band top, and (0/−1) lies 1.55 eV above the valence-band top.", "By this method a hole also traps itself in the perfect crystal, by 1.16 eV, so no more than the rest of its depth binds it to the defect.", "These numbers aren't settled, and are only for information. With the Fermi level at the valence-band top, the formation energy came out at 5.24 eV or less at a charge of 0. A bound isn't a run's energy, but that of the next charge with a weakly bound carrier added.", "H₂ and O₂ are taken as no richer than at 1000 K and 1 bar, and all else is at 0 K. With the Fermi level less than 2.33 eV below the conduction-band bottom its energy is below zero, so it would form until it had pushed the Fermi level back.", "Only the nearest neighbours are listed, so longer bonds may be left out. HSE06 often makes so wide a gap too narrow, by a few tenths of an eV or, in the widest, by over 2 eV, so levels may lie further from one edge or both than is given, and one just inside the true gap may be missed. The edges' error also passes into the formation energies of charged states, and of those with a shallow or localised carrier."]}, "run_times": {"this_property": ["Our DFT code, r²SCAN single point (76 atoms, 8 k-points): 34 s on 4 vCPUs (AMD EPYC).", "Our DFT code, HSE06 single point (76 atoms, 6 k-points): 3.7 min on 32 vCPUs (AMD EPYC).", "Our DFT code, r²SCAN single point with band energies (76 atoms, 45 k-points, bands at 4 k-points): 25 s on 16 vCPUs (AMD EPYC).", "Our DFT code, r²SCAN DFPT Γ-point phonons, permittivity and Born charges with their ground state (76 atoms, 8 k-points): 67 min on 16 vCPUs (AMD EPYC).", "pydefect, finite-size charge corrections, 32 runs: 2 to 15 s each on 4 vCPUs, summing to 2.2 min.", "Its runs, timed or not, include those on the perfect crystal, and any on an element, but not those behind its hull of competing phases."]}}